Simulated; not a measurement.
{"material": "LaNi₃ on AlGaN₂(0001)", "family": "contacts to nitride semiconductors", "design": {"semiconductor": "AlGaN2", "face": "(0001)", "contact": "LaNi3"}, "name": "LaNi₃ on AlGaN₂(0001)", "semiconductor": "AlGaN2", "semiconductor_face": "(0001)", "contact": "LaNi3", "contact_structure": "relaxed from COD 1539220", "contact_space_group": "R-3m", "spin": "none, so any magnetic order is left out", "terminating_element": null, "segregated_element": null, "method": "Periodic cells of alternating semiconductor and contact, each with two interfaces and its own orientation of the contact, which takes the strain. The learned potential PET-MAD chose each cell's endings and arrangement. Our DFT code then relaxed all but the semiconductor's middle in r²SCAN (PAW, 480 eV). A barrier joins r²SCAN's Fermi level to the bulk's HSE06 band edges through the electrostatic potential in that middle, with spin–orbit coupling in the valence edge. It is the named face's, and the interface energy is the mean of that face's and the opposite one's. The interface energy is against the bulk semiconductor and the strained contact, whose strain energy is the learned potential's, at the chemical potentials given, which are in the middle of any range that is left free, and against the pure element for any added atoms. That with no reservoir has each cell at the potentials that favour it least, of those that the two crystals allow with the difference between the two mixed elements held as given. A relaxation has settled once its forces are under 0.12 eV/Å and the next step promises under 0.03 eV, or once they are under 0.35 eV/Å and two steps have gained under 0.03 eV.", "check_against_measurements": {"summary": "This method failed its comparison with measurements on such contacts. Against published electron barriers of 13 contacts on GaN and AlN, it was 1.16 eV off (root mean square), though studies of n-type and p-type layers differ by more than that among themselves. Within one study, the difference between two contacts was 1.00 eV off, which is worse than the 0.42 eV of predicting none. AlGaN₂, BN, most compounds and interface energies are unchecked. That comparison came before the search was made to favour stoichiometric faces, and a rerun of most of its cases was still worse than predicting none. The calculated gaps of GaN and AlN are 3.15 and 5.61 eV, against a measured 3.43 (Liu et al., MRS Proceedings) and 6.02 (Physical Review B 82, 075208, 2010). So these values are this method's, and aren't known to be a real contact's.", "properties": {}}, "notes": ["with one cell, the barrier is that of the arrangement found, and another search could give a different one", "across this face the ordered alloy is a stack of pure planes, and each face is tried with only three of its four endings, so which parent compound's layer the contact meets, and a surplus of up to a plane, needn't be a preference", "on this polar face the barrier is rough, as the potential's slope in the semiconductor's middle is followed in a straight line to the face", "every interface is clean and at 0 K; the search lets the outer 3 to 4 Å of each crystal mix, which for a reactive metal can take up most or all of the contact, as that may be only 11 Å thick", "the search is short and can miss the lowest arrangement, and the barriers have no image lowering or band bending", "the k-mesh is shifted to leave out the zone's centre, so states at a band's very edge aren't sampled; a negative barrier means that the Fermi level lies in the band, and its size is rough", "VASP supplied the band edges' small steps from the k-mesh to the true extrema, and the spin–orbit shift", "the two mixed elements' chemical potentials differ as the energies of formation of AlN and GaN do, or as nearly as the contact allows", "in choosing the cells, any more or less N than a stoichiometric face has was priced at whichever end of the semiconductor's range of chemical potentials favours it least", "AlGaN₂ is an ordered crystal, which stands for the alloy with equal parts", "the search could add or remove outer atoms, so the element that meets the contact needn't be the one that usually ends this face"], "caution": "Some of these results are doubtful; see the notes after them.", "electron_barrier_eV": 0.88, "hole_barrier_eV": 3.3, "hse06_band_gap_eV": 4.18, "interface_energy_J_per_m2": 0.6, "interface_energy_with_no_reservoir_J_per_m2": 0.88, "values_are": "means over the cells", "cells_without_a_result": 0, "barrier_standard_error_eV": 0.27, "barrier_standard_error_is": "from the 0.27 eV by which such a contact's cells usually scatter", "chemical_potentials_against_the_elements_eV": {"Al": -2.6, "Ga": -0.65, "N": -0.65, "La": -0.52, "Ni": -0.17}, "cells": [{"contact_face": "(0001)", "contact_strains_percent": [-4.1, -4.1], "area_angstrom2": 60.0, "formula": "Al28Ga36La16N63Ni40", "electron_barrier_eV": 0.88, "hole_barrier_eV": 3.3, "interface_energy_J_per_m2": 0.6, "rough_electron_barrier_at_the_opposite_face_eV": 1.74, "k_mesh": [4, 4, 1], "largest_force_eV_per_angstrom": 0.129, "relaxation_settled": false, "thickest_mixed_layer_angstrom": 0.2, "contact_atoms": 56, "contact_atoms_over_3.6_angstrom_from_the_semiconductors": 42, "structure_from_the_learned_potential": {"lattice_angstrom": [[-1.573, 8.172, 0.0], [-6.291, -5.448, 0.0], [3.68, 1.157, 38.35]], "species": ["Ni", "Ni", "Ni", "Ni", "Ni", "Ni", "Ni", "Ni", "Ni", "La", "La", "La", "La", "N", "N", "N", "N", "N", "N", "N", "Ga", "Ga", "Ga", "Ga", "Ga", "Ga", "Ga", "N", "N", "N", "N", "N", "N", "N", "Al", "Al", "Al", "Al", "Al", "Al", "Al", "N", "N", "N", "N", "N", "N", "N", "Ga", "Ga", "Ga", "Ga", "Ga", "Ga", "Ga", "N", "N", "N", "N", "N", "N", "N", "Al", "Al", "Al", "Al", "Al", "Al", "Al", "N", "N", "N", "N", "N", "N", "N", "Ga", "Ga", "Ga", "Ga", "Ga", "Ga", "Ga", "N", "N", "N", "N", "N", "N", "N", "Al", "Al", "Al", "Al", "Al", "Al", "Al", "N", "N", "N", "N", "N", "N", "N", "Ga", "Ga", "Ga", "Ga", "Ga", "Ga", "Ga", "Al", "N", "N", "N", "N", "N", "N", "N", "Al", "Al", "Al", "Al", "Al", "Al", "Ga", "Ga", "Ga", "N", "N", "N", "N", "N", "N", "N", "Ga", "Ga", "Ga", "Ga", "La", "La", "La", "Ni", "Ni", "Ni", "Ni", "Ga", "Ni", "Ni", "Ni", "Ni", "Ni", "Ni", "Ni", "Ni", "Ni", "La", "La", "La", "Ni", "Ni", "Ni", "La", "La", "La", "Ni", "Ni", "Ni", "Ni", "Ni", "Ni", "Ni", "Ni", "Ni", "Ni", "Ni", "Ni", "La", "La", "La", "Ni", "Ni", "Ni"], "cartesian_positions_angstrom": [[-3.238, 4.376, -14.738], [-7.804, 3.297, -14.721], [-5.399, -2.49, -14.687], [-4.739, -0.228, -14.631], [-2.334, 0.297, -14.61], [-4.011, 2.012, -14.628], [-2.386, 6.564, -14.597], [-7.117, -0.78, -14.583], [-5.516, 3.828, -14.561], [-6.463, 1.137, -12.716], [-6.302, -3.575, -12.519], [-3.079, -1.378, -12.607], [-3.21, 3.432, -12.361], [-3.179, 5.428, -10.686], [-4.761, -2.715, -10.62], [-6.244, -5.408, -10.605], [-4.705, 2.702, -10.576], [-3.137, -0.045, -10.565], [-1.566, 2.701, -10.573], [-6.303, 0.054, -10.522], [-1.513, -0.909, -9.905], [-4.756, -0.9, -9.879], [-1.566, 4.565, -9.893], [-4.771, 4.553, -9.88], [-3.144, 1.739, -9.839], [-6.276, 1.865, -9.79], [-6.283, -3.631, -9.718], [-1.557, -0.913, -7.933], [-1.581, 4.539, -7.929], [-4.725, 4.543, -7.924], [-4.722, -0.913, -7.912], [-3.143, 1.807, -7.897], [-6.29, 1.827, -7.863], [-6.291, -3.631, -7.829], [-3.146, 5.448, -7.338], [-6.293, -0.006, -7.325], [-3.142, -0.014, -7.333], [-4.711, 2.729, -7.312], [-1.589, 2.736, -7.304], [-4.705, -2.712, -7.297], [-1.579, 8.159, -7.284], [-4.714, -2.723, -5.421], [-6.294, -0.002, -5.437], [-3.145, -0.003, -5.442], [-4.715, 2.727, -5.43], [-0.006, -0.003, -5.412], [-1.578, 2.73, -5.425], [-3.147, 5.449, -5.447], [-6.293, -3.628, -4.755], [-1.576, 4.545, -4.757], [-4.719, -0.904, -4.758], [-6.289, 1.814, -4.757], [-1.579, -0.912, -4.755], [-3.146, 1.812, -4.758], [-4.714, 4.541, -4.754], [-6.291, -3.632, -2.798], [-1.573, 4.54, -2.798], [-4.718, -0.908, -2.798], [-6.291, 1.816, -2.798], [-1.573, -0.908, -2.798], [-3.145, 1.816, -2.798], [-4.718, 4.54, -2.798], [-4.718, -2.724, -2.226], [-6.291, 0.0, -2.226], [-3.145, 0.0, -2.226], [-4.718, 2.724, -2.226], [0.0, 0.0, -2.226], [-1.573, 2.724, -2.226], [-3.145, 5.448, -2.226], [-4.718, -2.724, -0.334], [-6.291, 0.0, -0.334], [-3.145, 0.0, -0.334], [-4.718, 2.724, -0.334], [0.0, 0.0, -0.334], [-1.573, 2.724, -0.334], [-3.145, 5.448, -0.334], [-6.291, -3.632, 0.334], [-1.573, 4.54, 0.334], [-4.718, -0.908, 0.334], [-6.291, 1.816, 0.334], [-1.573, -0.908, 0.334], [-3.145, 1.816, 0.334], [-4.718, 4.54, 0.334], [-6.291, -3.632, 2.3], [-1.573, 4.54, 2.3], [-4.718, -0.908, 2.3], [-6.291, 1.816, 2.3], [-1.573, -0.908, 2.3], [-3.145, 1.816, 2.3], [-4.718, 4.54, 2.3], [-4.718, -2.724, 2.872], [-6.291, 0.0, 2.872], [-3.145, 0.0, 2.872], [-4.718, 2.724, 2.872], [0.0, 0.0, 2.872], [-1.573, 2.724, 2.872], [-3.145, 5.448, 2.872], [-4.713, -2.719, 4.778], [-6.289, -0.004, 4.776], [-3.144, 0.005, 4.777], [-4.725, 2.724, 4.776], [-0.001, -0.007, 4.779], [-1.581, 2.728, 4.779], [-3.146, 5.449, 4.829], [-6.292, -3.631, 5.384], [-1.551, 4.532, 5.418], [-4.713, -0.901, 5.411], [-6.289, 1.809, 5.411], [-1.578, -0.883, 5.418], [-3.155, 1.819, 5.412], [-4.738, 4.525, 5.418], [-3.147, 5.447, 7.805], [-6.29, -3.632, 7.336], [-6.277, 1.803, 7.384], [-3.164, 1.812, 7.384], [-4.712, -0.89, 7.384], [-1.54, 4.525, 7.476], [-4.748, 4.519, 7.471], [-1.577, -0.873, 7.475], [-1.573, 2.64, 7.928], [-7.791, 2.766, 7.928], [-4.789, -2.683, 7.928], [-4.723, 2.657, 7.991], [-6.228, 0.03, 7.989], [-3.203, 0.04, 7.99], [-1.54, 4.488, 9.952], [-4.781, 4.539, 9.968], [-1.545, -0.853, 9.952], [-1.567, 2.646, 9.822], [-6.227, -5.404, 9.822], [-4.79, -2.69, 9.821], [-4.748, 2.673, 9.942], [-6.232, 0.003, 9.938], [-3.178, 0.052, 9.941], [-3.147, 5.448, 9.778], [-6.292, -3.632, 10.78], [-3.122, 1.906, 10.813], [-6.383, 1.791, 10.815], [-4.654, -0.974, 10.814], [-0.9, 4.488, 13.063], [-5.106, 3.968, 13.075], [-1.873, -0.295, 13.063], [-2.746, 2.28, 13.185], [-6.293, -3.632, 13.138], [-6.902, 1.921, 13.186], [-4.517, -1.499, 13.182], [-4.722, 0.902, 13.254], [-2.905, 4.071, 15.088], [-2.884, -2.254, 15.079], [-2.081, 6.337, 15.082], [-5.997, -4.991, 15.158], [-1.324, 2.229, 15.159], [-5.27, -2.704, 15.158], [-3.686, 1.809, 15.329], [-4.454, -0.449, 15.329], [-6.025, 1.347, 15.332], [-2.062, -0.026, 16.647], [-6.842, -0.942, 16.648], [-5.254, 3.679, 16.654], [-6.295, -3.636, 17.428], [-4.722, 0.901, 17.494], [-3.15, 5.444, 17.376], [-4.198, -1.802, 18.285], [-2.635, 2.709, 18.243], [-7.325, 1.806, 18.249], [-4.986, -4.074, 19.657], [-3.413, 0.45, 19.667], [-1.843, 4.993, 19.627], [-1.044, 0.909, 19.662], [-5.769, -0.002, 19.708], [-4.192, 4.547, 19.668], [-6.557, -2.274, 19.667], [-4.984, 2.27, 19.667], [-1.832, -1.367, 19.665], [-2.112, 0.01, 21.664], [-6.883, -0.929, 21.669], [-5.27, 3.63, 21.66], [-4.193, -1.806, 21.92], [-2.623, 2.707, 21.798], [-7.329, 1.841, 21.807], [-6.275, -3.622, 21.692], [-4.672, 0.937, 21.693], [-3.089, 5.443, 21.674]]}, "structure_relaxed_in_r2scan": {"lattice_angstrom": [[-1.573, 8.172, 0.0], [-6.291, -5.448, 0.0], [3.464, 0.642, 38.496]], "species": ["Ni", "Ni", "Ni", "Ni", "Ni", "Ni", "Ni", "Ni", "Ni", "La", "La", "La", "La", "N", "N", "N", "N", "N", "N", "N", "Ga", "Ga", "Ga", "Ga", "Ga", "Ga", "Ga", "N", "N", "N", "N", "N", "N", "N", "Al", "Al", "Al", "Al", "Al", "Al", "Al", "N", "N", "N", "N", "N", "N", "N", "Ga", "Ga", "Ga", "Ga", "Ga", "Ga", "Ga", "N", "N", "N", "N", "N", "N", "N", "Al", "Al", "Al", "Al", "Al", "Al", "Al", "N", "N", "N", "N", "N", "N", "N", "Ga", "Ga", "Ga", "Ga", "Ga", "Ga", "Ga", "N", "N", "N", "N", "N", "N", "N", "Al", "Al", "Al", "Al", "Al", "Al", "Al", "N", "N", "N", "N", "N", "N", "N", "Ga", "Ga", "Ga", "Ga", "Ga", "Ga", "Ga", "Al", "N", "N", "N", "N", "N", "N", "N", "Al", "Al", "Al", "Al", "Al", "Al", "Ga", "Ga", "Ga", "N", "N", "N", "N", "N", "N", "N", "Ga", "Ga", "Ga", "Ga", "La", "La", "La", "Ni", "Ni", "Ni", "Ni", "Ga", "Ni", "Ni", "Ni", "Ni", "Ni", "Ni", "Ni", "Ni", "Ni", "La", "La", "La", "Ni", "Ni", "Ni", "La", "La", "La", "Ni", "Ni", "Ni", "Ni", "Ni", "Ni", "Ni", "Ni", "Ni", "Ni", "Ni", "Ni", "La", "La", "La", "Ni", "Ni", "Ni"], "cartesian_positions_angstrom": [[-3.154, 4.444, -14.757], [-7.735, 3.386, -14.766], [-5.34, -2.4, -14.72], [-4.666, -0.143, -14.664], [-2.258, 0.395, -14.655], [-3.951, 2.101, -14.684], [-2.317, 6.652, -14.637], [-7.051, -0.711, -14.638], [-5.446, 3.923, -14.581], [-6.435, 1.136, -12.75], [-6.257, -3.512, -12.542], [-3.006, -1.317, -12.666], [-3.215, 3.438, -12.375], [-3.177, 5.43, -10.651], [-4.766, -2.722, -10.576], [-6.247, -5.401, -10.568], [-4.698, 2.709, -10.549], [-3.132, -0.049, -10.545], [-1.563, 2.704, -10.55], [-6.302, 0.061, -10.516], [-1.511, -0.912, -9.906], [-4.754, -0.9, -9.895], [-1.564, 4.565, -9.901], [-4.766, 4.558, -9.88], [-3.14, 1.739, -9.85], [-6.278, 1.869, -9.8], [-6.294, -3.636, -9.723], [-1.558, -0.913, -7.914], [-1.58, 4.54, -7.913], [-4.724, 4.545, -7.902], [-4.723, -0.912, -7.899], [-3.142, 1.807, -7.887], [-6.287, 1.828, -7.854], [-6.293, -3.631, -7.821], [-3.145, 5.449, -7.338], [-6.292, -0.004, -7.331], [-3.143, -0.014, -7.338], [-4.709, 2.73, -7.318], [-1.589, 2.736, -7.31], [-4.707, -2.711, -7.304], [-1.577, 8.159, -7.292], [-4.714, -2.724, -5.413], [-6.292, -0.002, -5.428], [-3.144, -0.003, -5.432], [-4.714, 2.726, -5.421], [-0.003, -0.002, -5.406], [-1.576, 2.729, -5.417], [-3.146, 5.448, -5.434], [-6.292, -3.629, -4.762], [-1.574, 4.544, -4.763], [-4.718, -0.905, -4.765], [-6.288, 1.814, -4.764], [-1.577, -0.912, -4.762], [-3.145, 1.812, -4.764], [-4.714, 4.54, -4.761], [-6.291, -3.632, -2.798], [-1.573, 4.54, -2.798], [-4.718, -0.908, -2.798], [-6.291, 1.816, -2.798], [-1.573, -0.908, -2.798], [-3.145, 1.816, -2.798], [-4.718, 4.54, -2.798], [-4.718, -2.724, -2.226], [-6.291, 0.0, -2.226], [-3.145, 0.0, -2.226], [-4.718, 2.724, -2.226], [0.0, 0.0, -2.226], [-1.573, 2.724, -2.226], [-3.145, 5.448, -2.226], [-4.718, -2.724, -0.334], [-6.291, 0.0, -0.334], [-3.145, 0.0, -0.334], [-4.718, 2.724, -0.334], [0.0, 0.0, -0.334], [-1.573, 2.724, -0.334], [-3.145, 5.448, -0.334], [-6.291, -3.632, 0.334], [-1.573, 4.54, 0.334], [-4.718, -0.908, 0.334], [-6.291, 1.816, 0.334], [-1.573, -0.908, 0.334], [-3.145, 1.816, 0.334], [-4.718, 4.54, 0.334], [-6.291, -3.632, 2.3], [-1.573, 4.54, 2.3], [-4.718, -0.908, 2.3], [-6.291, 1.816, 2.3], [-1.573, -0.908, 2.3], [-3.145, 1.816, 2.3], [-4.718, 4.54, 2.3], [-4.718, -2.724, 2.872], [-6.291, 0.0, 2.872], [-3.145, 0.0, 2.872], [-4.718, 2.724, 2.872], [0.0, 0.0, 2.872], [-1.573, 2.724, 2.872], [-3.145, 5.448, 2.872], [-4.719, -2.722, 4.758], [-6.29, -0.003, 4.77], [-3.145, 0.01, 4.768], [-4.716, 2.716, 4.754], [0.005, -0.004, 4.77], [-1.586, 2.723, 4.771], [-3.146, 5.45, 4.798], [-6.293, -3.626, 5.406], [-1.56, 4.532, 5.43], [-4.711, -0.91, 5.419], [-6.276, 1.816, 5.427], [-1.577, -0.888, 5.424], [-3.16, 1.821, 5.45], [-4.737, 4.518, 5.42], [-3.197, 5.432, 7.85], [-6.292, -3.629, 7.346], [-6.26, 1.818, 7.381], [-3.171, 1.822, 7.42], [-4.71, -0.91, 7.37], [-1.561, 4.526, 7.44], [-4.748, 4.514, 7.372], [-1.582, -0.878, 7.428], [-1.569, 2.649, 7.976], [-7.797, 2.757, 7.926], [-4.735, -2.726, 7.974], [-4.73, 2.728, 8.1], [-6.233, 0.025, 7.958], [-3.205, 0.029, 7.998], [-1.57, 4.534, 9.958], [-4.743, 4.629, 10.661], [-1.536, -0.87, 9.985], [-1.575, 2.678, 9.888], [-6.235, -5.411, 9.801], [-4.749, -2.748, 9.811], [-4.757, 2.71, 10.009], [-6.236, -0.001, 9.863], [-3.186, 0.01, 9.939], [-3.178, 5.448, 9.748], [-6.245, -3.646, 10.749], [-3.157, 1.847, 10.833], [-6.379, 1.765, 10.78], [-4.734, -1.021, 10.716], [-1.134, 4.11, 13.074], [-5.196, 3.457, 13.408], [-2.061, -0.756, 13.07], [-2.848, 1.773, 13.238], [-6.427, -3.967, 13.121], [-7.066, 1.491, 13.157], [-4.728, -1.962, 13.024], [-4.879, 0.43, 13.25], [-3.042, 3.646, 15.268], [-3.024, -2.658, 15.234], [-2.234, 5.925, 15.131], [-6.178, -5.404, 15.138], [-1.447, 1.824, 15.177], [-5.412, -3.127, 15.147], [-3.825, 1.354, 15.376], [-4.614, -0.893, 15.28], [-6.171, 0.935, 15.336], [-2.224, -0.42, 16.68], [-6.968, -1.354, 16.673], [-5.436, 3.225, 16.777], [-6.445, -4.045, 17.481], [-4.879, 0.471, 17.555], [-3.297, 5.029, 17.46], [-4.346, -2.211, 18.328], [-2.782, 2.29, 18.305], [-7.49, 1.374, 18.312], [-5.134, -4.506, 19.73], [-3.552, 0.03, 19.755], [-1.982, 4.567, 19.708], [-1.192, 0.486, 19.725], [-5.912, -0.426, 19.766], [-4.336, 4.122, 19.723], [-6.697, -2.696, 19.725], [-5.134, 1.844, 19.742], [-1.978, -1.79, 19.722], [-2.236, -0.438, 21.733], [-7.025, -1.352, 21.734], [-5.408, 3.22, 21.723], [-4.338, -2.235, 22.014], [-2.773, 2.279, 21.946], [-7.471, 1.412, 21.969], [-6.44, -4.035, 21.765], [-4.848, 0.502, 21.774], [-3.232, 5.028, 21.748]]}}], "notes_on_the_results": {"notes": ["the relaxation of cell 1 stopped before it had settled, so those values aren't a fully relaxed interface's", "the search could add or remove atoms at the chemical potentials given, as if from a reservoir, and the interface energy includes what that gained; had the two crystals been their only source, with pure elements left over or the alloy's proportions shifted, the same cells would give 0.88 J/m², or less if those elements reacted in turn"]}, "run_times": ["structure search with the learned potential PET-MAD, 2 runs (183 to 200 atoms): 646 to 1,020 s each on 16 vCPUs (AMD EPYC, Intel Xeon).", "r²SCAN relaxation in our DFT code (183 atoms): 1,079 s on 16 vCPUs (Intel Xeon).", "r²SCAN single point in our DFT code (183 atoms): 1,969 s on 16 vCPUs (AMD EPYC)."]}